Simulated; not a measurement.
{"formula": "Mo2Pt", "space_group": "I4_1/amd", "property": "electric field gradients and quadrupole couplings", "method": {"name": "r²SCAN", "program": "dft", "known_error": "These runs use's own PAW data, which differ from the ground state's."}, "notes": ["The gradients are for atoms at rest. Vzz is the tensor's principal value of largest size. A coupling is the size of eQVzz/h, for the isotope's tabulated quadrupole moment Q (Stone, IAEA, INDC(NDS)-0833, 2021). A site's number counts its element's sites in the structure's order.", "Spin–orbit coupling is left out, which can move the gradients at and beside Pt. In our tests it moved some heavy elements' by next to nothing, and Bi's in Bi₂Se₃ by over half.", "We haven't compared a gradient at Pt with measurement, so the known error doesn't cover it."], "caution": "Some of these results are doubtful; see the notes after them.", "values": {"sites": {"Mo1": {"Vzz_1e21_V_per_m2": -1.44, "asymmetry": 0.47, "isotope": "95Mo", "quadrupole_coupling_size_MHz": 0.765, "highest_NQR_line_MHz": 0.221}, "Mo2": {"Vzz_1e21_V_per_m2": 0.21, "asymmetry": 0.93, "isotope": "95Mo", "quadrupole_coupling_size_MHz": 0.114, "highest_NQR_line_MHz": 0.031}, "Pt": {"Vzz_1e21_V_per_m2": -4.04, "asymmetry": 0.42, "Vzz_axis": "at right angles to c"}}}, "structure": {"origin_choice": 2, "cell": {"a": 3.95, "c": 23.555}, "sites": [["Mo", "8e", 0, 0.25, 0.1241], ["Mo", "8e", 0, 0.25, 0.7927], ["Pt", "8e", 0, 0.25, 0.2907]], "relaxed_in": "r²SCAN", "starting_structure": "a calculated one from the Alexandria database"}, "ground_state": {"method": "r²SCAN", "program": "dft", "energy_above_hull_meV_per_atom": 90, "magnetic_order": "none"}, "notes_on_the_results": {"notes": ["At Pt, a coarser mesh of k-points changes the gradient by 5%.", "By Löwdin's projections in the DFT code, Pt's d orbitals hold 8.79 electrons, and dxy + dx²−y² − (dxz + dyz)/2 − dz² is +0.01, with z along the axis of Vzz. These counts move charge from anions to cations, so they compare only between sites with like neighbours, and to about 0.03 electron. A positive imbalance makes Vzz more positive, but uneven p orbitals, which aren't counted, often outweigh it.", "The gradient at Pt is what is left of large parts that cancel.", "At Mo1 and Mo2, a coarser mesh of k-points may change the gradient by up to a quarter, or by 0.04 × 10²¹ V/m² where it is small.", "Where the asymmetry is near 1, Vzz's sign and axis say little."]}, "run_times": {"this_property": ["r²SCAN single point with electric field gradients (12 atoms, 1,024 k-points): 25 s on 4 vCPUs (Intel Xeon).", "r²SCAN single point with electric field gradients on a coarser k-mesh as a check (12 atoms, 675 k-points): 16 s on 4 vCPUs (AMD EPYC).", "r²SCAN single point (12 atoms, 675 k-points): 48 s on 4 vCPUs (Intel Xeon).", "Together these used 5.9 vCPU-minutes."]}}